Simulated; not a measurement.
{"formula": "Cs2KYCl6", "space_group": "P2_1/c", "property": "orbital make-up of the electronic states", "method": {"name": "r²SCAN+rVV10, with Löwdin's projections of the states", "program": "our DFT code", "known_error": "In our tests on 61 crystals, our DFT code and VASP agreed within 0.05 eV on a centre and 1 point on a share nine times in ten, but another choice of orbitals often changes a share by 10 to 60% of itself, and typically moves a centre by 0.1 eV, or by 0.3 for an early metal's d and 0.7 for a metal's p."}, "notes": ["Our DFT code projects the states on free atoms' orbitals, made orthogonal by Löwdin's method, and our own script averages over energy, so counts and shares are approximate.", "A shell's centre is the mean energy of the middle 80% of its filled states, over all its element's atoms, and its marks are the means around their 10% and 90% points. Its count includes its share of the bonds, so a formally empty shell has one too.", "Energies are from the valence-band top, and states are counted down to −17 eV. A shell may have gaps between its marks, so its centre is a mean and needn't be a level. Weight in a distant band can pull a mark far out, and the centre too.", "The shares of the highest filled and the lowest empty state are means over any states that are degenerate with them. Those within 0.3 eV can differ, since a flatter band nearby can outweigh that state.", "The rest of the states lies in shells that aren't named, such as most elements' outer s, or in no orbital, as between the atoms. Most metals' empty p shells aren't projected on, so their neighbours' counts and shares take in part of that weight.", "The empty d shell of Cs isn't projected on, so the other atoms' shares take in part of that weight.", "The d shell of Y is wide enough to take in part of the neighbours' states, so its weight in the filled states can be too high.", "These states are calculated without spin–orbit coupling, which would split Cs 5p.", "The remaining notes are on the crystal's structure and ground state.", "The gap of a halide in r²SCAN+rVV10 is typically 25 to 35% too narrow, by our tests."], "caution": "The crystal's structure or ground state is in some doubt; see the notes after the results.", "values": {"filled_shells": {"Cs 5p": {"electrons_per_atom": 6.0, "centre_eV": -5.7, "lower_mark_eV": -5.8, "upper_mark_eV": -5.6}, "K 3p": {"electrons_per_atom": 6.0, "centre_eV": -10.7, "lower_mark_eV": -10.8, "upper_mark_eV": -10.7}, "Y 4d": {"electrons_per_atom": 1.6, "centre_eV": null, "lower_mark_eV": null, "upper_mark_eV": -1.1}, "Cl 3p": {"electrons_per_atom": 5.6, "centre_eV": -0.77, "lower_mark_eV": -1.6, "upper_mark_eV": -0.1}}, "shares_within_0.3_eV_of_the_valence_band_top_percent": {"Cl 3p": 99, "the rest": 1}, "shares_within_0.3_eV_of_the_conduction_band_bottom_percent": {"Y 4d": 78, "Cl 3p": 9, "the rest": 13}, "shares_of_the_highest_filled_state_percent": {"Cl 3p": 99, "the rest": 1}, "shares_of_the_lowest_empty_state_percent": {"Y 4d": 73, "Cl 3p": 8, "the rest": 19}}, "structure": {"cell": {"a": 7.731, "b": 7.849, "c": 13.54, "beta": 124.96}, "sites": [["Cs", "4e", 0.2602, 0.0435, 0.7501], ["K", "2a", 0, 0, 0], ["Y", "2d", 0.5, 0, 0.5], ["Cl", "4e", 0.2096, 0.0063, 0.2665], ["Cl", "4e", 0.2542, 0.6911, 0.0301], ["Cl", "4e", 0.339, 0.2244, 0.0283]], "relaxed_in": "r²SCAN+rVV10", "starting_structure": "a calculated one from the Alexandria database"}, "ground_state": {"method": "r²SCAN+rVV10", "program": "our DFT code", "energy_above_hull_meV_per_atom": 2, "magnetic_order": "none"}, "notes_on_the_results": {"notes": ["Part of Y 4d lies far down, among the s bands, which pull its lower mark down to −13.0 eV, and can pull its centre too, which comes out at −2.91 eV, so neither is given as a value.", "The highest energy at which Cs 5p holds most of the states is −5.62 eV, and the next band begins 3.45 eV above that. The highest energy at which K 3p holds most of the states is −10.67 eV, and the next band begins 4.85 eV above that.", "The remaining notes are on the crystal's structure and ground state.", "Learned potentials relaxed some other structures of this formula and put them higher, and DFT didn't calculate them, so one may still be lower."]}, "run_times": {"this_property": ["Our DFT code, r²SCAN+rVV10 single point with density of states (20 atoms, 48 k-points, 245-point k-mesh for the density of states): 75 s on 16 vCPUs (Intel Xeon)."]}}